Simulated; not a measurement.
{"formula": "Ca2Fe2O7", "space_group": "Imma", "property": "Bader charges", "method": {"name": "r²SCAN+U (U = 2.5 eV on Fe), with Bader's analysis of the density", "program": "our DFT code", "known_error": "In our tests on over 100 crystals, our DFT code's and VASP's mean charges of an element differed by 0.01 e in the median, and by about 0.3 e at most, in perchlorates, where our DFT code's match a calculation with all the electrons."}, "notes": ["Sites are numbered by element in the order of the structure's list, and are given only where an element's atoms differ by 0.05 e or more.", "A Bader charge is not an oxidation state: in a salt it's usually smaller, and in an alloy it also counts how the atoms share the space.", "Our own script averages the atoms' charges, and gives any maximum of the density on a bond between two like atoms of a non-metal or metalloid to those atoms.", "Electrons between the atoms, as in an electride, count as an atom's unless the density has a maximum there.", "The remaining notes are on the crystal's structure and ground state.", "r²SCAN+U can choose the wrong magnetic order, or give one to a crystal that really has none."], "caution": "The crystal's structure or ground state is in some doubt; see the notes after the results.", "values": {"mean_charges_e": {"Ca": 1.61, "Fe": 2.02, "O": -1.04}, "charges_of_unlike_sites_e": {"O1": -0.99, "O2": -1.15, "O3": -0.99}, "mean_basin_volumes_Å3": {"Ca": 11.3, "Fe": 6.4, "O": 12.3}}, "structure": {"cell": {"a": 6.95, "b": 9.746, "c": 7.17}, "sites": [["Ca", "4a", 0, 0, 0], ["Ca", "4c", 0.25, 0.25, 0.25], ["Fe", "4b", 0, 0, 0.5], ["Fe", "4d", 0.25, 0.25, 0.75], ["O", "4e", 0, 0.25, 0.8482], ["O", "8h", 0, 0.091, 0.2796], ["O", "16j", 0.2032, 0.1192, 0.5666]], "relaxed_in": "r²SCAN+U (U = 2.5 eV on Fe)", "starting_structure": "a guess, made by putting other elements into another crystal's structure, and relaxing or resizing it with learned potentials"}, "ground_state": {"method": "r²SCAN+U", "program": "our DFT code", "energy_above_hull_meV_per_atom": 135, "magnetic_order": "antiferromagnetic", "kind_of_order_is_decided_in_this_method": false}, "notes_on_the_results": {"notes": ["The remaining notes are on the crystal's structure and ground state.", "The magnetic order is undecided, since the lowest states are too close to rank with confidence.", "In its magnetic order, a distortion shifts atoms by up to 0.02 Å, which is averaged out in the structure that is given.", "The crystal comes out as a metal with its U, which suits insulators: a U favours moments, and an order of charges or orbitals that would open a gap can be missed."]}, "run_times": {"this_property": ["Our DFT code, r²SCAN+U single point with Bader charges (22 atoms, 7×7×7 k-mesh, spin-polarised): 2.2 min on 16 vCPUs (AMD EPYC)."]}}